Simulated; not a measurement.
{"formula": "Rb4Al2S5", "space_group": "Pna2_1", "property": "Bader charges", "method": {"name": "r²SCAN+rVV10, with Bader's analysis of the density", "program": "our DFT code", "known_error": "In our tests on over 100 crystals, our DFT code's and VASP's mean charges of an element differed by 0.01 e in the median, and by about 0.3 e at most, in perchlorates, where our DFT code's match a calculation with all the electrons."}, "notes": ["A Bader charge is not an oxidation state: in a salt it's usually smaller, and in an alloy it also counts how the atoms share the space.", "Our own script averages the atoms' charges, and gives any maximum of the density on a bond between two like atoms of a non-metal or metalloid to those atoms.", "The remaining notes are on the crystal's structure and ground state.", "The gap in r²SCAN+rVV10 is typically 20 to 30% too narrow, by our tests."], "values": {"mean_charges_e": {"Rb": 0.81, "Al": 2.34, "S": -1.59}, "mean_basin_volumes_Å3": {"Rb": 28.3, "Al": 5.2, "S": 38.1}}, "structure": {"cell": {"a": 11.454, "b": 11.455, "c": 9.58}, "sites": [["Rb", "4a", 0.0177, 0.1087, 0], ["Rb", "4a", 0.0533, 0.5779, 0.4778], ["Rb", "4a", 0.2428, 0.3895, 0.739], ["Rb", "4a", 0.2462, 0.0751, 0.6318], ["Al", "4a", 0.0403, 0.7809, 0.9467], ["Al", "4a", 0.2502, 0.7368, 0.7646], ["S", "4a", 0.0081, 0.7467, 0.1702], ["S", "4a", 0.0887, 0.6245, 0.8143], ["S", "4a", 0.102, 0.1177, 0.3364], ["S", "4a", 0.2088, 0.8894, 0.908], ["S", "4a", 0.2366, 0.2869, 0.0437]], "relaxed_in": "r²SCAN+rVV10", "starting_structure": "a calculated one from the Materials Project"}, "ground_state": {"method": "r²SCAN+rVV10", "program": "our DFT code", "energy_above_hull_meV_per_atom": 0, "magnetic_order": "none"}, "run_times": {"this_property": ["Our DFT code, r²SCAN+rVV10 single point with Bader charges (44 atoms, 36 k-points): 49 s on 16 vCPUs (AMD EPYC)."]}}